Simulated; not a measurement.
{"formula": "NaEuB12", "space_group": "Fm-3m", "property": "optical response and colour of a metal", "method": {"name": "r²SCAN", "program": "dft", "known_error": "In our tests on 21 metals, its reflectance near 633 nm missed the measured one by 4 percentage points in the median, but by 19 to 28 in copper, TiN and AuAl₂, and in an earlier test by 38 in VN."}, "notes": ["The spectrum is that of independent particles, without local fields or spin–orbit coupling. The free electrons' damping isn't calculated, but taken as 0.1 eV. The transitions between bands are smeared by 0.1 eV, and their lifetimes, which would smooth peaks and dips, are left out.", "A reflectance is a flat surface's at normal incidence, and the colour is that of its mirror reflection in daylight. They and ε are means over polarisations. The film is free-standing and has that mean ε, and the sunlight is AM1.5G. The sphere is far smaller than the wavelength, and a value for a range is a mean over photon energy.", "These are the figures of the magnetic order that is given, and can change much with that order. The plasma energy and colour can be far off if the moments are false. r²SCAN misplaces the f levels of Eu, so the transitions from or to them are unreliable.", "The remaining notes are on the crystal's structure and ground state.", "r²SCAN puts Eu's filled 4f levels too high, which narrows the gap of a compound of divalent Eu or closes it, and its volume can be 5% too small. It also binds trivalent Eu too weakly, by about 0.6 eV for each Eu atom beyond its usual error, in our test against measurement.", "r²SCAN can choose the wrong magnetic order in a metal."], "caution": "Some of these results are doubtful; see the notes after them.", "values": {"unscreened_plasma_energy_of_free_electrons_eV": null, "lowest_plasmon_eV": null, "interband_onset_eV": null, "reflectance_percent": {"450 nm": 29, "550 nm": 20, "633 nm": 16, "650 nm": 15}, "permittivity_at_633_nm": {"ε1": 5.0, "ε2": 1.6}, "interband_ε2": {"0.5 eV": 64, "0.75 eV": 20, "1 eV": 4.6, "1.25 eV": 3.2, "1.5 eV": 2.4, "2 eV": 1.6, "3 eV": 5.7, "5 eV": 6.7}, "colour_CIELAB": {"L*": 52, "a*": 0, "b*": -14, "C*": 14}, "sunlight_absorbed_by_an_opaque_piece_percent": 69, "daylight_through_a_10_nm_film_percent": 77, "width_of_hyperbolic_range_eV": null, "absorption_of_a_small_sphere_in_water_um2_per_um3": {"400 to 700 nm": 6.0, "700 to 1350 nm": 16}, "mean_interband_ε2_from_800_to_2500_nm": 15}, "structure": {"cell": {"a": 8.293}, "sites": [["Na", "4a", 0, 0, 0], ["Eu", "4b", 0.5, 0.5, 0.5], ["B", "48g", 0.1003, 0.25, 0.25]], "relaxed_in": "r²SCAN", "starting_structure": "a calculated one, made by putting other elements into a structure from the Materials Project or the Crystallography Open Database and relaxing it with the learned potential PET-OMat"}, "ground_state": {"method": "r²SCAN", "program": "dft", "energy_above_hull_meV_per_atom": 0, "magnetic_order": "antiferromagnetic"}, "notes_on_the_results": {"notes": ["In this method it is a semimetal, whose few free carriers depend on how the Fermi level is smeared. Their plasma energy comes out about 1.3 eV, which is too rough to count as a value, and the plasmon gets none either.", "Up to 8 eV, the mean ε₂ of the transitions between bands has local peaks of 66 at 0.4 eV, 6.6 at 4.0 eV and 8.1 at 5.6 eV. It is already over 1 at 0.3 eV, the lowest energy that is looked at, so no onset is given.", "Between 0.5 and 5 eV, a small sphere of it in water absorbs with its most prominent peak at 1.13 eV, where its cross-section for each volume is 32 μm² per μm³ and ε is −3.2 + 3.6i for the polarisation that absorbs most. The sphere's plasmon needs ε₁ near −3.5 and a small ε₂.", "The order of its spins splits polarisations that the structure makes alike, so its contrast between polarisations and any hyperbolic range may owe something to that order, and aren't given as values."]}, "run_times": {"this_property": ["r²SCAN single point with independent-particle optics (28 atoms, 432 k-points, 182 bands, k·p interpolation between the k-points, spin-polarised): 2.0 min on 16 vCPUs (Intel Xeon)."]}}